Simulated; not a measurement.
{"formula": "CsAlBr4", "space_group": "Pnma", "property": "orbital make-up of the electronic states", "method": {"name": "r²SCAN+rVV10, with Löwdin's projections of the states", "program": "our DFT code", "known_error": "In our tests on 61 crystals, our DFT code and VASP agreed within 0.05 eV on a centre and 1 point on a share nine times in ten, but another choice of orbitals often changes a share by 10 to 60% of itself, and typically moves a centre by 0.1 eV, or by 0.3 for an early metal's d and 0.7 for a metal's p."}, "notes": ["Our DFT code projects the states on free atoms' orbitals, made orthogonal by Löwdin's method, and our own script averages over energy, so counts and shares are approximate.", "A shell's centre is the mean energy of the middle 80% of its filled states, over all its element's atoms, and its marks are the means around their 10% and 90% points. Its count includes its share of the bonds, so a formally empty shell has one too.", "Energies are from the valence-band top, and states are counted down to −17 eV. A shell may have gaps between its marks, so its centre is a mean and needn't be a level. Weight in a distant band can pull a mark far out, and the centre too.", "The shares of the highest filled and the lowest empty state are means over any states that are degenerate with them. Those within 0.3 eV can differ, since a flatter band nearby can outweigh that state.", "The empty d shell of Cs isn't projected on, so the other atoms' shares take in part of that weight.", "These states are calculated without spin–orbit coupling, which would split Br 4p and Cs 5p.", "The remaining notes are on the crystal's structure and ground state.", "The gap of a halide in r²SCAN+rVV10 is typically 25 to 35% too narrow, by our tests."], "caution": "Some of these results are doubtful; see the notes after them.", "values": {"filled_shells": {"Cs 5p": {"electrons_per_atom": 6.0, "centre_eV": -6.39, "lower_mark_eV": -6.4, "upper_mark_eV": -6.3}, "Al 3p": {"electrons_per_atom": 1.6, "centre_eV": null, "lower_mark_eV": null, "upper_mark_eV": -1.8}, "Br 4p": {"electrons_per_atom": 5.5, "centre_eV": -1.19, "lower_mark_eV": -3.0, "upper_mark_eV": -0.2}}, "shares_within_0.3_eV_of_the_valence_band_top_percent": {"Br 4p": 99, "the rest": 1}, "shares_within_0.3_eV_of_the_conduction_band_bottom_percent": {"Br 4p": 15, "Al 3p": 1, "the rest": 85}, "shares_of_the_highest_filled_state_percent": {"Br 4p": 100}, "shares_of_the_lowest_empty_state_percent": {"Br 4p": 11, "the rest": 89}}, "structure": {"cell": {"a": 12.082, "b": 7.404, "c": 9.791}, "sites": [["Cs", "4c", 0.1811, 0.25, 0.1731], ["Al", "4c", 0.0727, 0.25, 0.6926], ["Br", "4c", 0.2277, 0.25, 0.5555], ["Br", "4c", 0.4101, 0.25, 0.9291], ["Br", "8d", 0.0818, 0.0002, 0.8335]], "relaxed_in": "r²SCAN+rVV10", "starting_structure": "a measured one from the Crystallography Open Database"}, "ground_state": {"method": "r²SCAN+rVV10", "program": "our DFT code", "energy_above_hull_meV_per_atom": 5, "magnetic_order": "none"}, "notes_on_the_results": {"notes": ["Part of Al 3p lies far down, among the s bands, which pull its lower mark down to −13.5 eV, and can pull its centre too, which comes out at −6.15 eV, so neither is given as a value.", "The highest energy at which Cs 5p holds most of the states is −6.31 eV, and the next band begins 1.70 eV above that.", "The rest of the states lies in shells that aren't named, such as most elements' outer s, or in no orbital, as between the atoms. At the conduction-band bottom it is so large that the named shells are a poor description. Most metals' empty p shells aren't projected on, so their neighbours' counts and shares take in part of that weight.", "The remaining notes are on the crystal's structure and ground state.", "The crystal lies 5 meV per atom above another structure of this formula, one built by analogy with a form of CsTlBr₄, in space group P2_12_12_1."]}, "run_times": {"this_property": ["Our DFT code, r²SCAN+rVV10 single point with density of states (24 atoms, 36 k-points, 240-point k-mesh for the density of states): 58 s on 16 vCPUs (AMD EPYC)."]}}